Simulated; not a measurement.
{"formula": "Li4Ga3Si3O12Cl", "space_group": "P-43n", "property": "piezoelectric response", "method": {"name": "r²SCAN, from the Berry phases and stresses of strained cells, the Born charges and the vibrations at Γ, at 0 K", "program": "dft", "known_error": "In our tests of r²SCAN on three crystals like wurtzite, d₃₃ was 2 to 20% from the measured one, and a soft crystal's coefficients, or those whose electrons' and atoms' parts largely cancel, can be much further off."}, "notes": ["The coefficients are the independent ones of one domain, in Voigt's notation, with x along a and y in the plane of a and b. e is for a held strain, and d for a free crystal. Both change sign in the inverted crystal.", "The remaining notes are on the crystal's structure and ground state.", "The gap in r²SCAN is typically 20 to 30% too narrow, by our tests."], "values": {"largest_longitudinal_e_C_per_m2": 0.21, "largest_longitudinal_d_pC_per_N": 2.6, "largest_shear_d_pC_per_N": 4.6, "size_of_hydrostatic_d_pC_per_N": 0.0, "largest_longitudinal_g_mV_m_per_N": 54.1, "largest_thickness_coupling_k2_percent": 0.8, "largest_shear_thickness_coupling_k2_percent": 1.7, "largest_clamped_film_e31f_C_per_m2": 0.18, "largest_harvesting_figure_GPa": 0.7, "e_C_per_m2": {"e14": 0.18}, "d_pC_per_N": {"d14": 4.6}, "elastic_constants_GPa": {"C11": 87.5, "C12": 44.1, "C44": 40.3}}, "structure": {"cell": {"a": 8.495}, "sites": [["Li", "8e", 0.171, 0.171, 0.171], ["Ga", "6c", 0.25, 0.5, 0], ["Si", "6d", 0.25, 0, 0.5], ["O", "24i", 0.0998, 0.3739, 0.6453], ["Cl", "2a", 0, 0, 0]], "relaxed_in": "r²SCAN", "starting_structure": "a calculated one from the Materials Project"}, "ground_state": {"method": "r²SCAN", "program": "dft", "energy_above_hull_meV_per_atom": 5, "magnetic_order": "none"}, "notes_on_the_results": {"notes": ["The longitudinal e is largest in size along [111], at +0.21 C/m². Of that, −0.27 comes from the electrons with the atoms held, and +0.48 from the atoms' shifts, to which the vibration at 909 cm⁻¹ (64% O and 36% Si, by kinetic energy) gives +0.30.", "A plate's most nearly longitudinal thickness vibration has a coupling k² of up to 0.8%, with the plate's normal along [111]. Along it, the static permittivity with the cell held is 5.4, and the stiffness against stretching is 112 GPa. A shear thickness vibration's k² is up to 1.7%, with the normal along [110]. Its motion is along (x, y, z) = (0.00, 0.00, 1.00), with an e of 0.18 C/m² in size and a stiffness at zero field of 40.3 GPa. The static permittivity along that normal is 5.4.", "In a film that its substrate holds in the plane, the transverse coefficient e₃₁,f, which is the charge on its faces for a stretch in the plane, is up to 0.18 C/m² in size, with the film's normal along [001]. With that normal, e₃₁,f is −0.18 C/m² for a stretch along (x, y, z) = (0.71, −0.71, 0.00), against +0.18 for one across that. Of the −0.18, +0.23 comes from the electrons with the atoms held, and −0.41 from the atoms' shifts, to which the vibration at 909 cm⁻¹ (64% O and 36% Si, by kinetic energy) gives −0.26. The harvesting figure e₃₁,f²/ε is up to 0.70 GPa, with the normal along [001], where the film's relative permittivity is 5.4.", "In size, the largest longitudinal d is 2.6 pC/N, along [111]. The largest voltage coefficient g of a plate with electrodes on its faces, which is d over the free crystal's permittivity, both along its normal, is 54.1 mV m/N, along [111]. The largest shear coefficient of any cut is 4.6 pC/N in size, with the field along [001], and the shear in the plane normal to the field. The crystal isn't polar, so an equal pressure on all sides gives no polarisation."]}, "run_times": {"this_property": ["r²SCAN DFPT Γ-point phonons, permittivity and Born charges with their ground state (46 atoms, 3×3×3 k-mesh, further k-points of its own for the field's response): 4.3 min on 4 vCPUs (Intel Xeon 6975P-C).", "r²SCAN single point with Berry-phase polarisation, 3 runs (46 atoms, 3×3×3 k-mesh): 20 to 44 s each on 4 vCPUs (Intel Xeon), summing to 1.7 min.", "Together these used 24 vCPU-minutes."]}}